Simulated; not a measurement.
{"formula": "Mg8Zn2Al", "space_group": "Immm", "property": "Bader charges", "method": {"name": "r²SCAN, with Bader's analysis of the density", "program": "our DFT code", "known_error": "In our tests on over 100 crystals, our DFT code's and VASP's mean charges of an element differed by 0.01 e in the median, and by about 0.3 e at most, in perchlorates, where our DFT code's match a calculation with all the electrons."}, "notes": ["Sites are numbered by element in the order of the structure's list, and are given only where an element's atoms differ by 0.05 e or more.", "A Bader charge is not an oxidation state: in a salt it's usually smaller, and in an alloy it also counts how the atoms share the space.", "Our own script averages the atoms' charges, and gives any maximum of the density on a bond between two like atoms of a non-metal or metalloid to those atoms.", "Electrons between the atoms, as in an electride, count as an atom's unless the density has a maximum there."], "values": {"mean_charges_e": {"Mg": 1.34, "Zn": -3.32, "Al": -4.09}, "charges_of_unlike_sites_e": {"Mg1": 1.3, "Mg2": 1.28, "Mg3": 1.39}, "mean_basin_volumes_Å3": {"Mg": 8.8, "Zn": 47.3, "Al": 58.2}}, "structure": {"cell": {"a": 4.519, "b": 7.242, "c": 13.625}, "sites": [["Mg", "4g", 0, 0.2947, 0], ["Mg", "4i", 0, 0, 0.1558], ["Mg", "8l", 0, 0.2228, 0.34], ["Zn", "4j", 0.5, 0, 0.3154], ["Al", "2b", 0, 0.5, 0.5]], "relaxed_in": "r²SCAN", "starting_structure": "a calculated one from the Alexandria database"}, "ground_state": {"method": "r²SCAN", "program": "our DFT code", "energy_above_hull_meV_per_atom": 38, "magnetic_order": "none"}, "run_times": {"this_property": ["Our DFT code, r²SCAN single point with Bader charges (11 atoms, 432 k-points): 37 s on 4 vCPUs (Intel Xeon)."]}}